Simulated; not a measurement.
{"formula": "Gd2Mn3Sb4S12", "space_group": "P-1", "property": "magnetic ordering temperature, exchange couplings and magnons", "method": {"name": "r²SCAN fit to collinear orders' energies, with a classical Monte Carlo", "program": "The DFT code and UppASD 6.0.2", "known_error": "On insulators in our tests, it came within a quarter of the measured ordering temperature for 8 of 17, and was mostly too high."}, "notes": ["These values belong to the calculated collinear order, which may well not be the real one, and another order would have others.", "The couplings are from the energies of collinear orders, with the relaxed crystal held. 21 runs were made, in cells of up to 84 atoms. The k-meshes have 8 to 12 points.", "The model leaves out anisotropy, which can hold a collinear order against a small gain.", "The Curie–Weiss temperature is much rougher than an ordering temperature, and can have the wrong sign where couplings compete.", "A coupling's neighbours are the number of such pairs that an atom of its first site has, on average.", "For Cr, Mn, Fe and Ni, r²SCAN's couplings are about 1.2 to 2.2 times too strong (judging by Alaei et al., arXiv:2504.15764). Classical spins order too low, which partly hides that in the temperature.", "An element's sites are numbered as they come in the structure.", "The values leave out spin–orbit coupling.", "The remaining notes are on the crystal's structure and ground state.", "A non-collinear magnetic order, of which none was calculated, may be lower.", "r²SCAN can choose the wrong magnetic order, or give one to a crystal that really has none."], "caution": "Some of these results are doubtful; see the notes after them.", "structure": {"cell": {"a": 3.862, "b": 10.185, "c": 12.117, "alpha": 93.62, "beta": 98.57, "gamma": 100.64}, "sites": [["Gd", "2i", 0.1138, 0.3468, 0.8625], ["Mn", "1a", 0, 0, 0], ["Mn", "2i", 0.2226, 0.9935, 0.3819], ["Sb", "2i", 0.2822, 0.7343, 0.8205], ["Sb", "2i", 0.4873, 0.3355, 0.5529], ["S", "2i", 0.0819, 0.4714, 0.6542], ["S", "2i", 0.1379, 0.0859, 0.1962], ["S", "2i", 0.1863, 0.8616, 0.544], ["S", "2i", 0.2685, 0.4446, 0.1008], ["S", "2i", 0.4173, 0.8174, 0.0249], ["S", "2i", 0.479, 0.198, 0.7136]], "relaxed_in": "r²SCAN", "starting_structure": "a measured one from the Crystallography Open Database"}, "values": {"neel_temperature_K": null, "mean_field_temperature_K": null, "curie_weiss_temperature_K": -58, "model_keeps_the_order": false, "magnon_bandwidth_meV": null, "mean_spins_with_what_they_induce_μB": {"Gd": 7.0, "Mn1": 5.0, "Mn2": 5.0}, "chief_couplings": [{"pair": "Mn2–Mn2", "distance_Å": 3.29, "neighbours": 1, "spins": "opposed", "J_meV": -34.1}, {"pair": "Mn2–Mn2", "distance_Å": 3.56, "neighbours": 1, "spins": "parallel", "J_meV": -5.6}, {"pair": "Mn2–Mn2", "distance_Å": 3.86, "neighbours": 2, "spins": "opposed", "J_meV": -9.1}, {"pair": "Gd–Gd", "distance_Å": 3.86, "neighbours": 2, "spins": "opposed", "J_meV": 0.8}, {"pair": "Mn1–Mn1", "distance_Å": 3.86, "neighbours": 2, "spins": "opposed", "J_meV": -5.9}, {"pair": "Gd–Mn1", "distance_Å": 3.98, "neighbours": 1, "spins": "opposed", "J_meV": -1.3}, {"pair": "Gd–Mn1", "distance_Å": 5.52, "neighbours": 1, "spins": "parallel", "J_meV": 2.2}, {"pair": "Gd–Mn1", "distance_Å": 5.57, "neighbours": 1, "spins": "parallel", "J_meV": 4.2}, {"pair": "Mn1–Mn2", "distance_Å": 4.59, "neighbours": 2, "spins": "opposed", "J_meV": -10.8}, {"pair": "Mn1–Mn2", "distance_Å": 6.11, "neighbours": 2, "spins": "parallel", "J_meV": -1.2}, {"pair": "Gd–Mn2", "distance_Å": 5.62, "neighbours": 1, "spins": "opposed", "J_meV": 4.6}, {"pair": "Gd–Mn2", "distance_Å": 5.91, "neighbours": 1, "spins": "opposed", "J_meV": 2.0}]}, "ground_state": {"method": "r²SCAN", "program": "dft", "energy_above_hull_meV_per_atom": 14, "magnetic_order": "antiferromagnetic"}, "notes_on_the_results": {"notes": ["They are fitted to E = −Σ J e·e over pairs of unit vectors, so a positive J favours parallel spins. There are 16 couplings, out to 6.1 Å, which take in those of longer bonds. Of the couplings, 4 are too small to tell from none, and taken as none. The fit misses the energies by 0.43 meV per spin, where those energies span 37 meV per spin. So large a misfit could hide weak couplings that matter, so the results are rough.", "All of one atom's couplings add up to: Gd −0.47, Mn1 +46.3, Mn2 +49.6 meV. In such a sum each counts as positive where it favours this order. In the model, parallel spins lie 27 meV per spin above this order, with the structure held.", "Cooled in UppASD, the model ends in a spiral or canted state, 0.86 meV per spin below this order. That gain is 5.6% of the cooled state's energy. In that state the Gd–Mn1 pairs at 5.52 Å that are parallel in this order have a mean cosine of +0.02, and the Gd–Mn2 pairs at 5.62 Å that are opposed in this order have a mean cosine of +0.49.", "In a classical Monte Carlo (UppASD) the cooled state orders at 43 K, against 199 K in mean field. Since that state isn't the collinear order that was calculated, neither of its temperatures is given as a value. In one direction its order has next to no stiffness, since its layers or chains are hardly coupled or since couplings cancel, and a lone layer or chain of such spins never quite orders. So the Monte Carlo's figure is only an estimate: the temperature at which the order spreads across the finite sample that was simulated, or across one of its layers. Whether and where the real crystal orders would depend on its anisotropy and on quantum fluctuations, which are left out.", "With the same couplings, quantum spins that all had one S would have mean-field and Curie–Weiss temperatures (S + 1)/S times as large as these classical ones. But the model's moments differ in size, and if the real spins do too, no such factor holds.", "The remaining notes are on the crystal's structure and ground state.", "The crystal's relaxation began in space group C2/m with 21 atoms in the primitive cell, and didn't keep that symmetry.", "Without a U, the gap in r²SCAN of a compound with moments on an open d shell can be several times too narrow."]}, "run_times": {"this_property": ["r²SCAN single point, 21 runs (spin-polarised): from 16 s (42 atoms, 12 k-points) to 55 s (84 atoms, 8 k-points) on 16 vCPUs (AMD EPYC), summing to 11 min.", "UppASD, classical Heisenberg Monte Carlo temperature scan with the model's ground state (10 spins and 42 couplings per cell, supercells of some thousands of spins): 3.5 min on 16 vCPUs (AMD EPYC).", "Together these used 3.9 vCPU-hours."]}}